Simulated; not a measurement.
{"formula": "V14Al", "space_group": "P4_2/mnm", "property": "orbital make-up of the electronic states", "method": {"name": "r²SCAN, with Löwdin's projections of the states", "program": "our DFT code", "known_error": "In our tests on 61 crystals, our DFT code and VASP agreed within 0.05 eV on a centre and 1 point on a share nine times in ten, but another choice of orbitals often changes a share by 10 to 60% of itself, and typically moves a centre by 0.1 eV, or by 0.3 for an early metal's d and 0.7 for a metal's p."}, "notes": ["Our DFT code projects the states on free atoms' orbitals, made orthogonal by Löwdin's method, and our own script averages over energy, so counts and shares are approximate.", "A shell's centre is the mean energy of the middle 80% of its filled states, over all its element's atoms, and its marks are the means around their 10% and 90% points. Its count includes its share of the bonds, so a formally empty shell has one too.", "Energies are from the Fermi level, and states are counted down to −17 eV. A shell may have gaps between its marks, so its centre is a mean and needn't be a level. Weight in a distant band can pull a mark far out, and the centre too.", "Densities of states are of both spins, and are converged to about 5%, except beside narrow peaks and in dips. Those at the Fermi level are averaged over about 0.1 eV, so beside a steep edge they take in its tail.", "The rest of the states lies in shells that aren't named, such as most elements' outer s, or in no orbital, as between the atoms. Most metals' empty p shells aren't projected on, so their neighbours' counts and shares take in part of that weight."], "caution": "The crystal's structure or ground state is in some doubt; see the notes after the results.", "values": {"filled_shells": {"V 3d": {"electrons_per_atom": 4.0, "centre_eV": -1.46, "lower_mark_eV": -3.0, "upper_mark_eV": -0.4}, "Al 3p": {"electrons_per_atom": 2.7, "centre_eV": -2.69, "lower_mark_eV": -4.7, "upper_mark_eV": -0.9}}, "states_at_the_fermi_level_per_eV_per_atom": 1.01, "mean_states_per_eV_per_atom_in_ranges_from_the_fermi_level": {"−1.5 to 0 eV": 1.61, "−0.3 to 0 eV": 1.14, "0 to 0.3 eV": 0.84, "0 to 1.5 eV": 0.99}, "shares_at_the_fermi_level_percent": {"V 3d": 87, "Al 3p": 1, "the rest": 12}, "states_at_the_fermi_level_per_eV_per_atom_of_its_element": {"V 3d": 0.94, "Al 3p": 0.21}}, "structure": {"cell": {"a": 9.387, "c": 4.669}, "sites": [["V", "4f", 0.3901, 0.3901, 0], ["V", "8i", 0.0698, 0.7379, 0], ["V", "8i", 0.1284, 0.4645, 0], ["V", "8j", 0.1838, 0.1838, 0.2505], ["Al", "2a", 0, 0, 0]], "relaxed_in": "r²SCAN", "starting_structure": "a calculated one from the Open Quantum Materials Database"}, "ground_state": {"method": "r²SCAN", "program": "our DFT code", "energy_above_hull_meV_per_atom": 70, "magnetic_order": "antiferromagnetic"}, "notes_on_the_results": {"notes": ["Within 1.5 eV of the Fermi level the density of states, per eV and atom and averaged over about 0.1 eV, is highest (2.04) at −0.95 eV. It stays above half of that from −1.78 to −0.03 eV, which reaches beyond those 1.5 eV. Within 1.5 eV of the Fermi level it is lowest (0.79) at +0.20 eV.", "The remaining notes are on the crystal's structure and ground state.", "DFT often gives a metal weak moments that the real one lacks, so this one's may not be real."]}, "run_times": {"this_property": ["Our DFT code, r²SCAN single point with density of states (30 atoms, 128 k-points, 686-point k-mesh for the density of states, spin-polarised): 10 min on 16 vCPUs (Intel Xeon)."]}}